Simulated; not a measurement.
{"formula": "AgCdBr4", "space_group": "P2/m", "property": "orbital make-up of the electronic states", "method": {"name": "r²SCAN+rVV10, with Löwdin's projections of the states", "program": "our DFT code", "known_error": "In our tests on 61 crystals, our DFT code and VASP agreed within 0.05 eV on a centre and 1 point on a share nine times in ten, but another choice of orbitals often changes a share by 10 to 60% of itself, and typically moves a centre by 0.1 eV, or by 0.3 for an early metal's d and 0.7 for a metal's p."}, "notes": ["Our DFT code projects the states on free atoms' orbitals, made orthogonal by Löwdin's method, and our own script averages over energy, so counts and shares are approximate.", "A shell's centre is the mean energy of the middle 80% of its filled states, over all its element's atoms, and its marks are the means around their 10% and 90% points. Its count includes its share of the bonds, so a formally empty shell has one too.", "In our tests against measurement (in arXiv:1505.05245 and arXiv:2007.11150), r²SCAN put the d states of Zn and Cd 1.6 to 3.2 eV too high.", "Energies are from the valence-band top, and states are counted down to −12 eV, or −17 for Cd 4d and Br 4p. A shell may have gaps between its marks, so its centre is a mean and needn't be a level. Weight in a distant band can pull a mark far out, and the centre too.", "The shares of the highest filled and the lowest empty state are means over any states that are degenerate with them. Those within 0.3 eV can differ, since a flatter band nearby can outweigh that state.", "The rest of the states lies in shells that aren't named, such as most elements' outer s, or in no orbital, as between the atoms. Most metals' empty p shells aren't projected on, so their neighbours' counts and shares take in part of that weight.", "These states are calculated without spin–orbit coupling, which would split Br 4p.", "The remaining notes are on the crystal's structure and ground state.", "r²SCAN+rVV10 can choose the wrong magnetic order, or give one to a crystal that really has none."], "caution": "The crystal's structure or ground state is in some doubt; see the notes after the results.", "values": {"filled_shells": {"Ag 4d": {"electrons_per_atom": 9.6, "centre_eV": -3.32, "lower_mark_eV": -4.5, "upper_mark_eV": -1.5}, "Cd 4d": {"electrons_per_atom": 10.0, "centre_eV": -7.44, "lower_mark_eV": -7.6, "upper_mark_eV": -7.3}, "Br 4p": {"electrons_per_atom": 5.5, "centre_eV": -2.02, "lower_mark_eV": -4.1, "upper_mark_eV": -0.5}}, "shares_within_0.3_eV_of_the_valence_band_top_percent": {"Br 4p": 80, "Ag 4d": 19, "Cd 4d": 1, "the rest": 1}, "shares_within_0.3_eV_of_the_conduction_band_bottom_percent": {"Br 4p": 71, "Ag 4d": 27, "the rest": 1}, "shares_of_the_highest_filled_state_percent": {"Br 4p": 78, "Ag 4d": 22}, "shares_of_the_lowest_empty_state_percent": {"Br 4p": 71, "Ag 4d": 27, "the rest": 2}}, "structure": {"cell": {"a": 6.164, "b": 3.87, "c": 7.083, "beta": 96.18}, "sites": [["Ag", "1a", 0, 0, 0], ["Cd", "1f", 0, 0.5, 0.5], ["Br", "2m", 0.2653, 0, 0.6646], ["Br", "2n", 0.2429, 0.5, 0.1658]], "relaxed_in": "r²SCAN+rVV10", "starting_structure": "a calculated one from the Alexandria database"}, "ground_state": {"method": "r²SCAN+rVV10", "program": "our DFT code", "energy_above_hull_meV_per_atom": 31, "magnetic_order": "antiferromagnetic", "kind_of_order_is_decided_in_this_method": false}, "notes_on_the_results": {"notes": ["The remaining notes are on the crystal's structure and ground state.", "The magnetic order is undecided, since the lowest states are too close to rank with confidence.", "The gap depends on the order: in r²SCAN+rVV10 and on the same k-points, another state, with a net moment of 1.0 μB per formula unit, has a gap that is 0.10 eV narrower.", "In r²SCAN+rVV10, a gap as narrow as this crystal's is often half the real one, or less."]}, "run_times": {"this_property": ["Our DFT code, r²SCAN+rVV10 single point with density of states (12 atoms, 120 k-points, 504-point k-mesh for the density of states, spin-polarised): 43 s on 16 vCPUs (Intel Xeon)."]}}